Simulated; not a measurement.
{"formula": "TiPtSn", "space_group": "F-43m", "property": "relaxed structure and ground state", "method": {"name": "BEEF-vdW", "program": "VASP 6.6.1", "in_general": "The crystal is relaxed with density functional theory in VASP, a plane-wave PAW code, using BEEF-vdW, a nonlocal van der Waals functional that was trained on molecules, solids and surfaces, with spin. DFT starts from a learned potential's guess (PET-MAD or PET-OMat) where that lies near the starting structure, and from the starting structure too where the guess goes far. A few collinear magnetic orders are tried wherever a moment survives, and the relaxation keeps the starting symmetry unless such an order lowers it. All this is at 0 K, for perfectly ordered crystals, without zero-point energy, spin–orbit coupling or a Hubbard U. VASP gives the energies, forces and stresses, and our own optimiser moves the atoms and the cell, with the stress corrected for the finite cutoff."}, "structure": {"cell": {"a": 6.255}, "sites": [["Ti", "4a", 0, 0, 0], ["Pt", "4c", 0.25, 0.25, 0.25], ["Sn", "4b", 0.5, 0.5, 0.5]], "relaxed_in": "BEEF-vdW", "starting_structure": "a measured one from the Crystallography Open Database", "before_relaxation": {"space_group": "F-43m", "cell": {"a": 6.16}, "sites": [["Ti", "4a", 0, 0, 0], ["Pt", "4c", 0.25, 0.25, 0.25], ["Sn", "4b", 0.5, 0.5, 0.5]]}}, "values": {"volume_Å3_per_atom": 20.4, "density_g_per_cm3": 9.81, "formation_energy_eV_per_atom": -0.733, "band_gap_eV": 0.74, "least_direct_gap_eV": 1.38, "magnetic_order": "none"}, "measured": ["Measured at an unlisted temperature: a = 6.160 Å (Palstra et al., Journal of Magnetism and Magnetic Materials 67, 331, 1987; COD 1522660). The relaxed volume is 4.7% larger."], "notes_on_the_results": {"notes": ["Relaxed TiPtSn: space group F-43m, 3 atoms in the primitive cell, 20.40 Å³ per atom, 9.81 g/cm³", "Neighbours: Ti has 4 Pt at 2.71 Å and 6 Sn at 3.13 Å. Pt has 4 Ti at 2.71 Å and 4 Sn at 2.71 Å. Sn has 4 Pt at 2.71 Å and 6 Ti at 3.13 Å.", "Formation energy: −0.733 eV per atom, from hcp Ti (space group P6_3/mmc), fcc Pt (space group Fm-3m, ferromagnetic in BEEF-vdW, unlike the real metal) and grey Sn (space group Fd-3m).", "Magnetism: no moments survive from a start with parallel spins.", "Band gap (BEEF-vdW): 0.74 eV, indirect, from Γ to X. The least direct gap is 1.38 eV, at a point near k = (0.26, 0.26, 0.03). Here k is in the reciprocal axes of the conventional cell."]}, "run_times": {"this_calculation": ["VASP, BEEF-vdW single point, 3 runs (3 atoms): from 18 s (4×4×4 k-mesh, spin-polarised, light settings) to 31 s (8×8×8 k-mesh) on 16 vCPUs (AMD EPYC), summing to 76 s.", "The learned potential PET-OMat, finite-difference Hessian to precondition DFT's relaxation (3 atoms): 15 s on 4 vCPUs (AMD EPYC).", "VASP, BEEF-vdW relaxation (3 atoms, 6×6×6 k-mesh, 3 steps): 61 s on 16 vCPUs (AMD EPYC).", "VASP, BEEF-vdW single point with band energies (3 atoms, 7×7×7 k-mesh, bands at 96 k-points): 51 s on 16 vCPUs (AMD EPYC).", "Together these used 51 vCPU-minutes."]}}